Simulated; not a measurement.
{"property": "local vibrational modes of a defect", "host": "bulk 2H-WS₂", "formula": "WS2", "defect": "C on a site of S paired with a vacancy of W", "symbol": "C_S–v_W", "charge": "-2", "space_group_of_the_host": "P6_3/mmc", "series": ["Local modes of C on a site of S paired with another defect, in bulk 2H-WS₂", "Local modes of C_S–v_W in bulk 2H-WS₂, by charge", "Local modes of C_S–v_W(-2) across hosts"], "method": "Every value is calculated by DFT, and not measured, in the plane-wave PAW program VASP 6.6.1, and is in the meta-GGA r²SCAN unless it's under another method's name. The cell has 72 sites, on the measured lattice (Schutte et al., Journal of Solid State Chemistry, 1987, doi:10.1016/0022-4596(87)90057-0), with one mean-value k-point, a cutoff of 500 eV and the PAW files C_GW_new, S_GW and W_sv_GW. Its charge has a uniform background, and its forces no correction for that. Each run began with a rough one in PBEsol, from neutral atoms, whose mismatch in charge can set off a BRMIX warning there. The form and spin that it starts from were the lowest at this charge in HSE06, in a search of many sites, shapes and spins in our DFT code, on an earlier build, in which this charge is stable for some Fermi levels. That leaves out states whose carrier spreads into the host's bands. Such a search misses a lower form in about 4% of cases. r²SCAN relaxed that start, and moved the light atom (C#1) by ±0.02 Å along three axes. The other force constants began as the perfect supercell's in r²SCAN, with guessed springs for new bonds. Those that a local mode needs were then calculated, by further moves along it, until at least 95% of it lay along calculated moves. That analysis is by our own code. To compare methods, the screened hybrid HSE06 and the GGAs PBEsol and RPBE were each set to relax the defect in that cell, and to move it there along the highest of those modes, up to three (only the highest of a degenerate set), allowing for a small change in their shape. All keep that one lattice. Each method's own would change its values. There is no dispersion term, spin–orbit coupling, temperature or zero-point expansion of the lattice.", "lab_check": "For modes of heavier atoms, r²SCAN passed a check against 45 measured lines in semiconductors, with none in an oxide. It found no mode for one. Its harmonic values of the rest were 2.0% off on average and 9% at worst, and its changes between defects in one host were 8% off, with the right sign in 269 of the 270 that were over 3%. HSE06 was about 2% off, and PBEsol and RPBE 3 to 4% too low. Over both H and heavier atoms, 45 isotope shifts were 4.6% off. Most of the measured lines were read in abstracts, reviews and tables, and no mode in a gap of the host's bands was among them.", "known_error": "In 95 defects in oxides, nitrides and other crystals with wide gaps, a cell of about twice this size changed local modes by 0.5% on average and 2.6% at most, but for one that relaxed otherwise. A 2×2×2 k-mesh changed those of about 120 defects by 0.2% on average and 3% at most. Harder PAW files at 950 eV changed 115 defects' modes by 0.5% on average and 7% at most. Moving every atom changed three defects' by at most 0.2%. A mode near a band's edge can count as local in one cell and not in another, and one can be missed if it's weakly localised, above all in a gap, or if it lies mostly on a displaced neighbour. Under 1,000 cm⁻¹ HSE06's values, which come from its forces, are now and then rough. ", "definitions": "A local mode here lies outside the perfect crystal's phonon bands (over 1% above their top, or in a gap and 2.5% clear of them), and has at least 30% of its kinetic energy on the light atoms and their neighbours. The defect's other atoms may have modes of their own, which are given apart, and only where they were calculated and lie over 2% above the bands. The point group is that of the atoms within about 3 Å of the defect, to 0.05 Å. Modes that it makes degenerate are given as one, at their mean, since the cell's shape and its k-points can split them, and can lower the point group too. Wavenumbers are harmonic unless they're called anharmonic, and are for each element's commonest isotope. Whether a mode shows in infrared absorption or Raman scattering isn't calculated. A light atom's force constants and own wavenumbers are with every other atom held, along its three principal axes, and aren't lines of a spectrum. Its quartiles are those of the wavenumbers among which its kinetic energy along that axis is shared once all atoms move. Inside the host's bands these are rough, since they rest mostly on the perfect crystal's force constants, and are no sharp lines. A small v is a vacancy.", "structure_in_r²SCAN": {"shape": "One C lies between the sites, with 2 S at 1.79 to 1.80 Å and 2 W at 2.13 to 2.25 Å. A 3-fold site of S is empty, 2.35 Å from the C. A 6-fold site of W is empty, 1.30 Å from the C. The two empty sites are 2.40 Å apart.", "point_group": "C1", "atoms_Å": {"C#1": "0.000 0.000 0.000", "S#2": "0.126 1.108 1.399", "S#3": "0.254 1.155 -1.354", "W#4": "2.066 0.510 0.085", "W#5": "0.194 -2.238 0.182", "S#6": "1.865 -1.403 -1.447", "W#7": "0.313 3.129 0.083"}, "largest_force_left_eV/Å": 0.004}, "electrons_in_r²SCAN": {"net_spin_μB": 0, "least_gap_within_one_spin_at_the_k_point_eV": 0.63, "energies_of_other_net_spins_above_it_unrelaxed_eV": {"2 μB": 0.45}}, "top_of_the_host's_phonon_bands_in_r²SCAN": "449 cm⁻¹, from the force constants of a perfect cell of 120 sites. Those lack the long-range field of the longest longitudinal optical waves, which may lie higher, or in a gap. Without that field a gap among the optical bands can also close, and a mode in it then isn't listed.", "local_modes": [{"r²SCAN_wavenumber_cm⁻¹": 783, "degeneracy": 1, "lies": "74% above the host's phonon bands", "shares_of_its_kinetic_energy": {"C#1": 0.89, "S#3": 0.06, "S#2": 0.04}, "moves_for_a_longest_of_1": {"C#1": "0.37 0.92 -0.09", "S#2": "-0.01 -0.10 -0.09", "S#3": "-0.01 -0.11 0.11"}, "changes_of_bonds_with_those_moves": {"C#1–S#2": -0.66, "C#1–S#3": -0.87, "C#1–W#4": -0.6, "C#1–W#5": 0.9}, "direction_of_C#1's_move": "85° from the c axis", "isotopes_in_r²SCAN": [{"change": "¹³C in place of ¹²C at C#1", "wavenumber_cm⁻¹": 755, "shift_cm⁻¹": -27.3}], "by_method_cm⁻¹": {"r²SCAN": 783, "HSE06": 817, "PBEsol": 765, "RPBE": 761}, "methods'_range_as_%_of_their_mean": 7.2}, {"r²SCAN_wavenumber_cm⁻¹": 749, "degeneracy": 1, "lies": "67% above the host's phonon bands", "shares_of_its_kinetic_energy": {"C#1": 0.81, "S#2": 0.11, "S#3": 0.07}, "moves_for_a_longest_of_1": {"C#1": "0.06 -0.11 -0.99", "S#2": "0.00 0.14 0.18", "S#3": "-0.01 -0.10 0.15"}, "changes_of_bonds_with_those_moves": {"C#1–S#2": 1.07, "C#1–S#3": -0.86}, "direction_of_C#1's_move": "7° from the c axis", "isotopes_in_r²SCAN": [{"change": "¹³C in place of ¹²C at C#1", "wavenumber_cm⁻¹": 725, "shift_cm⁻¹": -23.8}], "by_method_cm⁻¹": {"r²SCAN": 749, "HSE06": 791, "PBEsol": 736, "RPBE": 731}, "methods'_range_as_%_of_their_mean": 8.0}, {"r²SCAN_wavenumber_cm⁻¹": 532, "degeneracy": 1, "lies": "18% above the host's phonon bands", "shares_of_its_kinetic_energy": {"C#1": 0.9, "W#4": 0.05}, "moves_for_a_longest_of_1": {"C#1": "-0.93 0.36 -0.07", "S#2": "0.02 -0.05 0.05", "S#3": "0.00 -0.07 -0.01", "W#4": "0.05 0.02 0.00", "S#6": "0.03 -0.02 -0.06"}, "changes_of_bonds_with_those_moves": {"C#1–S#3": -0.19, "C#1–W#4": 0.88, "C#1–W#5": 0.46}, "direction_of_C#1's_move": "86° from the c axis", "isotopes_in_r²SCAN": [{"change": "¹³C in place of ¹²C at C#1", "wavenumber_cm⁻¹": 513, "shift_cm⁻¹": -18.7}], "by_method_cm⁻¹": {"r²SCAN": 532, "HSE06": 544, "PBEsol": 518, "RPBE": 513}, "methods'_range_as_%_of_their_mean": 5.8}, {"r²SCAN_wavenumber_cm⁻¹": 284, "degeneracy": 1, "lies": "in the gap between the host's phonon bands, from 190 to 299 cm⁻¹", "motion": "It's mostly a motion of other atoms, with under a tenth of its kinetic energy on C#1.", "shares_of_its_kinetic_energy": {"S#3": 0.4, "S#2": 0.22, "S#6": 0.09, "W#7": 0.09, "W#4": 0.05, "C#1": 0.04}, "moves_for_a_longest_of_1": {"C#1": "-0.12 0.46 -0.07", "S#2": "0.63 0.29 0.27", "S#3": "0.68 0.71 -0.18", "W#4": "-0.15 0.02 -0.01", "S#6": "-0.45 0.05 0.09", "W#7": "-0.04 -0.19 -0.02"}, "changes_of_bonds_with_those_moves": {"C#1–S#2": 0.21, "C#1–S#3": 0.35, "C#1–W#4": -0.13, "C#1–W#5": 0.48}, "isotopes_in_r²SCAN": [{"change": "¹³C in place of ¹²C at C#1", "wavenumber_cm⁻¹": 284, "shift_cm⁻¹": -0.4}]}], "light_atoms_in_r²SCAN": [{"atom": "C#1", "neighbours_Å": {"S#2": 1.789, "S#3": 1.797, "W#4": 2.13, "W#5": 2.254}, "principal_axes": [{"axis": "0.38 0.92 -0.10", "force_constant_eV/Å²": 24.7, "own_wavenumber_cm⁻¹": 748, "quartiles_cm⁻¹": [780, 780, 780]}, {"axis": "0.07 -0.14 -0.99", "force_constant_eV/Å²": 20.6, "own_wavenumber_cm⁻¹": 684, "quartiles_cm⁻¹": [750, 750, 750]}, {"axis": "0.92 -0.37 0.12", "force_constant_eV/Å²": 11.5, "own_wavenumber_cm⁻¹": 511, "quartiles_cm⁻¹": [530, 530, 530]}]}], "bonds_by_method_Å": {"mean from C#1 to S#2 and S#3": {"r²SCAN": 1.793, "HSE06": 1.781, "PBEsol": 1.797, "RPBE": 1.804}}, "host_crystal": {"primitive_cell_Å": ["3.1530 0.0000 0.0000", "-1.5765 2.7306 0.0000", "0.0000 0.0000 12.3230"], "supercell_matrices": {"72 sites": [[-2, 2, 0], [-4, -2, 0], [1, 0, 1]]}}, "run_times": ["r²SCAN relaxation, force constants and local modes, in VASP, in the small cell (71 atoms): 5,273 s on 16 vCPUs (AMD EPYC).", "HSE06 relaxation and displacements, in VASP, in the small cell (71 atoms): 3,400 s on 32 vCPUs (Intel Xeon).", "PBEsol relaxation and displacements, in VASP, in the small cell (71 atoms): 540 s on 16 vCPUs (Intel Xeon).", "RPBE relaxation and displacements, in VASP, in the small cell (71 atoms): 429 s on 16 vCPUs (AMD EPYC).", "r²SCAN single point at another spin, in VASP, in the small cell (71 atoms): 296 s on 16 vCPUs (AMD EPYC)."]}